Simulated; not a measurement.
{"step": "Mo(PhMe)2* → Mo(cyclo[C(CH2)CHCHCHCHCH])(PhMe)* + H*", "covered_by": "NH*, 16 in the cell, or 9.1 a nm²", "abbreviations": {"PhMe": "toluene, C7H8"}, "face": "Mo(110)", "about": "Part of a network of reactions for the thermal atomic layer deposition of Mo on itself. The slab was cut from the crystal at rev-vdW-DF2's lattice (a = 3.149 Å), and is 6.7 Å thick, with its lowest 50% of atoms held. In rev-vdW-DF2's tests of this slab with Cl, CO and an adatom, a finer k-mesh than the energies' moved an energy of adsorption by up to 0.03 eV (1.5%), a wider cell (where the site was the same) by 0.02 eV (0.8%), and more held layers by 0.02 eV (0.9%), where the percentages are of those energies' mean size. ", "method": "Plane-wave PAW DFT in our DFT code. rev-vdW-DF2 made the structures and vibrations, from starts that learned potentials proposed, and r²SCAN+rVV10, optB88-vdW and RPBE are single points on those structures. optB88-vdW is close kin to rev-vdW-DF2, so their agreement shows little. RPBE has no dispersion, so it binds large fragments too weakly, to the slab and to each other. A star marks what is adsorbed. Energies are electronic, with no zero-point energy unless they say so. PET-MAD ran with D3 dispersion. The slab is Mo100, with its lowest 50 atoms held, in a cell of 1.75 nm² by 27.5 Å, with a dipole correction. Its k-mesh is 2×2 shifted for structures and 3×3 for energies, which are extrapolated from a Gaussian smearing of 0.2 eV. Each energy had a search for lower electronic states. rev-vdW-DF2's also tested for a magnet, and the other methods have spin only where it found one. In a bond or a structure the slab's atoms are marked (s) and the layer's (l), and z is from the slab's highest atom under the layer alone. Atoms count as bonded within 1.22 times the sum of their covalent radii plus 0.1 Å, and hollows of different stacking aren't told apart. Wavenumbers are with the slab held still, so by the reduced mass the stretch of a bond to one of its atoms is too low, by up to about half where that atom is much the lighter. The layer is held still too, so the stretch of a heavy atom's bond to one of its light atoms can be several times too low. The layer's copies are spectators, and whatever the equation names is added to them. Every structure has that same count, which stay whole on the slab but are arranged anew, and its energy is taken against the layer alone, as its own search arranged it, which needn't be the lowest way. What is added can squeeze the spectators into the rest of a small cell, which can cost more than on a wide face at this coverage. Only a metal atom that is added, bare or in a complex, may bond to spectators, and not if one of its ligands is their like. Any other bond to one counts as another species, and so as another step. Whether such a layer would form, or last at a process's temperature, isn't tested here. Each reactant and product is at its lowest found, in a cell of its own with the whole layer. But Mo(PhMe)2* was sought by landing the free molecule, so a lower form may lie behind a barrier. A path may pass through such a form, and the values still count from the given one.", "the_layer_alone_in_rev-vdW-DF2": {"copies_by_their_bonds": {"N to 3 Mo": 11, "N to 4 Mo": 5}}, "search": "The learned potential PET-MAD began 18 scans and 40 guesses with the bonds half made, tried tops in 64 further arrangements of the spectators, and refined the lowest. DFT tried 3 of its lowest paths, and a lower one may exist. Moves between sites, of the spectators too, are taken to be faster than the step.", "known_errors": ["Against 15 barriers of small molecules on Ru, Rh, Ir and NiAl, derived from measurements (three are those of functionals that match molecular beams, one of them RPBE), the mean absolute error was 0.41 eV (46% of the mean size) in rev-vdW-DF2, 0.50 (55%) in r²SCAN+rVV10, 0.35 (39%) in optB88-vdW and 0.16 (18%) in RPBE. On average rev-vdW-DF2 put the 7 from the gas 0.56 eV (77%) too low, the 5 splittings on the surface 0.29 eV (31%) too low and the 3 recombinations 0.28 eV (22%) too high. In rev-vdW-DF2, 29 differences between them of over 0.2 eV (0.87 on average) were 58% off, and 86% had the right sign. So rev-vdW-DF2 missed our pass mark (0.2 eV and 25%, with differences under 50% off and 85% right in sign). RPBE met it. Trends between faces are barely tested. No measured case had a halogen, a precursor or a large ligand, or was on Mo or a silicide.", "In all 26 whole reactions that were checked against tabulated enthalpies (of metal halides, carbonyls and RuO₄), all four methods put the way from the gaseous precursor to the film too far uphill, by a mean 1.6 to 1.9 eV a molecule (47% to 57% of the mean size). Their spread doesn't show this error, and how it's shared among the steps is unknown.", "That check is of clean faces. Among spectators only two values were checked, water's binding among O on Ru and CO's barrier to burning among O on Rh (with 0.44 of a layer, against the measured 0.5), and the mean absolute error was 0.18 eV (20% of the mean size) in rev-vdW-DF2, 0.33 (37%) in r²SCAN+rVV10, 0.18 (21%) in optB88-vdW and 0.27 (30%) in RPBE. These are too few for a pass.", "A lower arrangement may exist. A fragment that is no step's reactant has seldom had such a start.", "Of 161 random states and tops on covered faces, a search twice as long from another seed found one lower by over 0.1 eV for 29 (18%), by 1.12 eV at most, and only a higher one for 25. It found one for 1 of the 2 that had none.", "In 14 random cases with no spin in the narrower cells, VASP's r²SCAN+rVV10 gave the saddles' heights over their two ends within 0.008 eV of this program's on average (1.0% of their mean size), and 0.04 eV at worst."], "outcome": "The top is a saddle that was converged on DFT's forces, with a negative curvature along its mode. DFT relaxations from its two sides gave the structures before and after it. Those could stop at 0.05 eV/Å, so either may be a shelf and no true minimum.", "top_above_the_reactants_eV": {"covered": {"rev-vdW-DF2": 0.84, "r²SCAN+rVV10": 0.86, "optB88-vdW": 0.95, "RPBE": 0.95, "range": "0.11 eV, 12% of their mean size (0.11 eV without RPBE)"}, "clean": {"rev-vdW-DF2": 0.41, "r²SCAN+rVV10": 0.43, "optB88-vdW": 0.47, "RPBE": 0.47}}, "top_above_the_free_molecule_eV": {"covered": {"r²SCAN+rVV10": -0.33, "optB88-vdW": 0.17, "RPBE": 2.7, "signs": "differ"}, "clean": {"rev-vdW-DF2": -1.65, "r²SCAN+rVV10": -1.91, "optB88-vdW": -1.47, "RPBE": 0.51}}, "rise_of_the_top_from_the_clean_face_eV": {"rev-vdW-DF2": 1.61, "r²SCAN+rVV10": 1.58, "optB88-vdW": 1.64, "RPBE": 2.19, "range": "0.61 eV, 35% of their mean size (0.06 eV without RPBE)", "signs": "agree"}, "rates": {"about": "By transition-state theory, at kT/h over the highest in free energy of the top and the two sides, with no tunnelling, diffusion or count of equivalent paths. Where two fragments meet, a constant is per site, and is to be multiplied by both coverages. The adsorbate's atoms vibrate harmonically on a rigid slab, with imaginary modes and those under 50 cm⁻¹ raised to that, which understates the entropy of what is loosely bound. They leave out the layer's own vibrations and the entropy of its arrangements. The products apart have no energy here, so no rise to them is counted.", "°C": [200, 300, 400], "forward": {"rev-vdW-DF2_zero_point_change_to_the_top_eV": -0.17, "rev-vdW-DF2_prefactor_over_the_top_at_300_°C_per_s": "9.3e+12", "log10_rate_constant_per_s": {"rev-vdW-DF2": [5.8, 7.1, 8.0], "r²SCAN+rVV10": [5.5, 6.9, 7.9], "optB88-vdW": [4.6, 6.1, 7.2], "RPBE": [4.5, 6.0, 7.1], "range": [1.3, 1.1, 0.9], "range_without_RPBE": [1.2, 1.0, 0.8]}}, "from_the_gas": {"about": "Of an ideal gas that is trapped at every collision, and then either leaves or takes this step, on 15 sites a nm². It assumes a free way to where the path begins, which may be a ready hole in the layer, so the real chance may be orders of magnitude lower.", "collisions_per_site_and_s_at_10_Pa": [4800.0, 4400.0, 4000.0], "log10_chance_per_collision_if_the_way_in_is_free": {"rev-vdW-DF2": [-2.6, -2.9, -3.1], "r²SCAN+rVV10": [-0.1, -0.5, -0.9], "optB88-vdW": [-4.9, -4.8, -4.7], "RPBE": [-31.8, -27.0, -23.6], "range": [31.7, 26.5, 22.7], "range_without_RPBE": [4.8, 4.3, 3.8]}}}, "in_rev-vdW-DF2": {"apart": {"Mo(PhMe)2*": "C to 1 Mo (×2); C to 2 Mo (×4)"}, "along_the_path": {"before": {"eV_against_the_top_on_the_structures_mesh": -0.35, "parting_C2–H5_Å": 1.1, "bonded": "C to 1 Mo (×3); C to 2 Mo (×2)"}, "top": {"eV_against_the_top_on_the_structures_mesh": 0.0, "parting_C2–H5_Å": 1.54, "bonded": "C to 1 Mo (×5); H to 3 Mo; C to 2 Mo (×2)"}, "after": {"eV_against_the_top_on_the_structures_mesh": -0.15, "parting_C2–H5_Å": 2.11, "bonded": "C to 1 Mo (×5); H to 3 Mo; C to 2 Mo (×2)"}}, "at_the_top": {"bonds_to_the_slab_Å": {"C2–Mo(s)": [2.5], "H5–Mo(s)": [1.89, 2.11, 2.15], "C6–Mo(s)": [2.39], "C7–Mo(s)": [2.49], "C9–Mo(s)": [2.33], "C11–Mo(s)": [2.5, 2.56], "C13–Mo(s)": [2.5, 2.52], "C15–Mo(s)": [2.37]}, "own_bonds_Å": {"Mo1–C6": 2.36, "C2–C6": 1.43, "Mo1–C7": 2.44, "C6–C7": 1.47, "Mo1–C9": 2.29, "C7–C9": 1.45, "Mo1–C11": 2.38, "C9–C11": 1.46, "Mo1–C13": 2.4, "C11–C13": 1.49, "Mo1–C15": 2.37, "C6–C15": 1.47, "C13–C15": 1.49, "Mo1–C21": 2.24, "C17–C21": 1.5, "Mo1–C22": 2.25, "C21–C22": 1.43, "Mo1–C24": 2.25, "C22–C24": 1.42, "Mo1–C26": 2.23, "C24–C26": 1.43, "Mo1–C28": 2.25, "C26–C28": 1.43, "Mo1–C30": 2.24, "C21–C30": 1.44, "C28–C30": 1.42}, "bader_charge_e": -1.12, "bader_charges_e": {"Mo1": 1.05, "C2": -0.1, "C6": -0.2, "C7": -0.25, "C9": -0.26, "C11": -0.28, "C13": -0.28, "C15": -0.26, "C17": 0.04, "C21": -0.11, "C22": -0.13, "C24": -0.13, "C26": -0.14, "C28": -0.12, "C30": -0.14}, "work_function_eV": {"the_layer_alone": 3.08, "with_it": 3.18}, "wavenumbers_cm-1": "767i 24 38 41 76 88 102 130 160 173 179 212 230 267 302 304 311 337 350 365 382 389 405 422 430 460 516 522 537 571 594 607 688 721 724 740 755 775 781 792 798 807 818 843 853 867 922 936 950 964 972 1002 1011 1029 1031 1060 1089 1105 1106 1184 1202 1237 1266 1267 1302 1329 1342 1358 1361 1378 1391 1409 1413 1419 1428 1438 1447 1467 2917 2968 2995 2998 3013 3035 3048 3050 3058 3060 3065 3067 3074 3075 3089", "to_the_nearest_spectators_Å": ["H3–H(l) 2.18", "H12–N(l) 2.37", "H8–N(l) 2.58"], "structure_Å": "Mo1 0.00 0.00 3.94; C2 -1.92 2.32 2.35; H3 -1.52 3.29 2.67; H4 -2.87 2.05 2.83; H5 -2.72 2.70 1.09; C6 -0.97 1.27 2.20; C7 -1.48 -0.10 2.00; H8 -2.53 -0.27 2.24; C9 -0.58 -1.23 2.11; H10 -0.98 -2.23 2.32; C11 0.86 -1.02 1.97; H12 1.49 -1.86 2.26; C13 1.41 0.36 2.03; H14 2.41 0.48 2.44; C15 0.48 1.51 2.18; H16 0.83 2.41 2.68; C17 -0.48 2.79 5.82; H18 0.29 3.37 5.28; H19 -0.48 3.14 6.87; H20 -1.46 3.04 5.38; C21 -0.21 1.32 5.74; C22 -1.28 0.37 5.76; H23 -2.31 0.73 5.76; C24 -1.03 -1.03 5.65; H25 -1.87 -1.73 5.62; C26 0.31 -1.51 5.56; H27 0.51 -2.58 5.45; C28 1.39 -0.58 5.61; H29 2.42 -0.94 5.51; C30 1.14 0.82 5.69; H31 1.97 1.52 5.68; Mo(s) -1.49 1.85 -0.06; Mo(s) -4.17 1.77 -0.20; Mo(s) -2.40 4.41 -0.09; Mo(s) -0.50 -0.81 -0.18; Mo(s) 2.23 -0.69 -0.09; Mo(s) 1.32 1.84 0.00; H(l) -1.08 5.38 2.21; N(l) 3.58 -1.59 1.19; N(l) -4.44 -1.69 1.22"}}, "notes": ["In RPBE the reactant lies above the free molecule at this structure, so barriers and rates from that state mean little there."], "doubts": ["The barrier to getting through the layer from the gas has no estimate here, and may be what limits this step."], "run_times": ["a search for a fragment's layers with the learned potential PET-MAD (158 atoms): 1,638 s on 16 vCPUs (AMD EPYC).", "anneals by molecular dynamics, and relaxations with a learned potential, and not DFT (132 atoms): 91 s on one shared H100.", "relaxations with a learned potential, and not DFT (132 atoms): 2 s on one shared H100.", "rev-vdW-DF2 relaxation of a slab in our DFT code, 5 runs (132 atoms): 108 to 167 s each on 16 vCPUs (AMD EPYC).", "rev-vdW-DF2 single point on a slab in our DFT code, with a search for lower electronic states, 2 runs (132 atoms): 95 to 400 s each on 16 vCPUs (AMD EPYC).", "a search for a fragment's poses with the learned potential PET-MAD (131 atoms): 1,387 s on 16 vCPUs (AMD EPYC).", "a search for a step's saddles with the learned potential PET-MAD, 2 runs (131 to 163 atoms): 1,901 to 3,630 s each on 16 vCPUs (AMD EPYC).", "a search for a fragment's poses among spectators with the learned potential PET-MAD (163 atoms): 907 s on 16 vCPUs (Intel Xeon).", "rev-vdW-DF2 search for a saddle and its ends in our DFT code, with the learned potential PET-MAD choosing the steps (163 atoms): 7,114 s on 16 vCPUs (Intel Xeon).", "a run of our DFT code that needed more memory, 2 runs (132 to 163 atoms): 379 to 400 s each on 16 vCPUs (AMD EPYC, Intel Xeon).", "rev-vdW-DF2 single point on a slab in our DFT code, with a search for lower electronic states, 2 runs (132 to 163 atoms): 335 to 460 s each on 32 vCPUs (AMD EPYC, Intel Xeon).", "r²SCAN+rVV10 single point on a slab in our DFT code, with a search for lower electronic states, 2 runs (132 to 163 atoms): 609 to 1,016 s each on 16 vCPUs (AMD EPYC, Intel Xeon).", "optB88-vdW single point on a slab in our DFT code, with a search for lower electronic states, 2 runs (132 to 163 atoms): 180 to 213 s each on 16 vCPUs (AMD EPYC).", "RPBE single point on a slab in our DFT code, with a search for lower electronic states, 2 runs (132 to 163 atoms): 138 to 140 s each on 16 vCPUs (AMD EPYC, Intel Xeon).", "rev-vdW-DF2 force constants of an adsorbate by finite differences in our DFT code, 6 runs (163 atoms): 1,158 to 3,695 s each on 16 vCPUs (AMD EPYC, Intel Xeon)."]}